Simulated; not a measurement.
{"formula": "Zr2AgAu", "space_group": "P4mm", "property": "orbital make-up of the electronic states", "method": {"name": "r²SCAN, with Löwdin's projections of the states", "program": "our DFT code", "known_error": "In our tests on 61 crystals, our DFT code and VASP agreed within 0.05 eV on a centre and 1 point on a share nine times in ten, but another choice of orbitals often changes a share by 10 to 60% of itself, and typically moves a centre by 0.1 eV, or by 0.3 for an early metal's d and 0.7 for a metal's p."}, "notes": ["Our DFT code projects the states on free atoms' orbitals, made orthogonal by Löwdin's method, and our own script averages over energy, so counts and shares are approximate.", "A shell's centre is the mean energy of the middle 80% of its filled states, over all its element's atoms, and its marks are the means around their 10% and 90% points. Its count includes its share of the bonds, so a formally empty shell has one too.", "Energies are from the Fermi level, and states are counted down to −12 eV, or −17 for Zr 4d. A shell may have gaps between its marks, so its centre is a mean and needn't be a level. Weight in a distant band can pull a mark far out, and the centre too.", "Densities of states are of both spins, and are converged to about 5%, except beside narrow peaks and in dips. Those at the Fermi level are averaged over about 0.1 eV, so beside a steep edge they take in its tail.", "The rest of the states lies in shells that aren't named, such as most elements' outer s, or in no orbital, as between the atoms. Most metals' empty p shells aren't projected on, so their neighbours' counts and shares take in part of that weight.", "These states are calculated without spin–orbit coupling, which would split Au 5d."], "structure": {"cell": {"a": 3.512, "c": 6.464}, "sites": [["Zr", "1a", 0, 0, 0], ["Zr", "1b", 0.5, 0.5, 0.2954], ["Ag", "1a", 0, 0, 0.5334], ["Au", "1b", 0.5, 0.5, 0.7727]], "relaxed_in": "r²SCAN", "starting_structure": "a calculated one from the Open Quantum Materials Database"}, "values": {"filled_shells": {"Zr 4d": {"electrons_per_atom": 3.1, "centre_eV": -1.75, "lower_mark_eV": -5.2, "upper_mark_eV": -0.4}, "Ag 4d": {"electrons_per_atom": 9.7, "centre_eV": -5.38, "lower_mark_eV": -6.3, "upper_mark_eV": -4.3}, "Au 5d": {"electrons_per_atom": 9.6, "centre_eV": -5.17, "lower_mark_eV": -6.2, "upper_mark_eV": -4.0}}, "states_at_the_fermi_level_per_eV_per_atom": 0.52, "mean_states_per_eV_per_atom_in_ranges_from_the_fermi_level": {"−1.5 to 0 eV": 0.81, "−0.3 to 0 eV": 0.53, "0 to 0.3 eV": 0.51, "0 to 1.5 eV": 0.73}, "shares_at_the_fermi_level_percent": {"Zr 4d": 63, "Au 5d": 2, "Ag 4d": 1, "the rest": 33}, "states_at_the_fermi_level_per_eV_per_atom_of_its_element": {"Zr 4d": 0.66, "Ag 4d": 0.029, "Au 5d": 0.048}}, "ground_state": {"method": "r²SCAN", "program": "our DFT code", "energy_above_hull_meV_per_atom": 0, "magnetic_order": "none"}, "notes_on_the_results": {"notes": ["Within 1.5 eV of the Fermi level the density of states, per eV and atom and averaged over about 0.1 eV, is highest (1.46) at −1.00 eV. It stays above half of that from −1.58 to −0.83 eV, which reaches beyond those 1.5 eV. Within 1.5 eV of the Fermi level it is lowest (0.36) at +0.60 eV."]}, "run_times": {"this_property": ["Our DFT code, r²SCAN single point with density of states (4 atoms, 600 k-points, 3,610-point k-mesh for the density of states): 36 s on 4 vCPUs (AMD EPYC)."]}}